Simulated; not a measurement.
{"material": "amorphous Ge₁₂As₇S₈₁", "nominal_atomic_percent": {"As": 7.0, "Ge": 12.0, "S": 81.0}, "how_its_cells_were_made": "A learned potential (a NEP) cooled 6 melts of about 100 atoms (starting temperature 1200 K) at 0.7 K/ps, under 0.3 GPa, and another, PET-MAD, annealed them. VASP, in r²SCAN+rVV10 without spin, then relaxed each glass's atoms and volume at 0 K. The melts were cooled under a load, which was chosen to bring six trial glasses near their measured densities. So fast a quench leaves more disorder than a real glass has, and the composition may really crystallise or unmix.", "cell": "Number 3 of 6. One cell's values scatter about the glass's.", "atoms_in_the_cell": {"As": 6, "Ge": 12, "S": 79}, "structure": {"method": "A learned potential's quench, last relaxed in r²SCAN+rVV10 by our DFT code.", "cubic_cell_side_angstrom": 13.823, "positions_angstrom": {"As": [[13.3, 11.38, 9.47], [4.35, 8.29, 4.27], [12.28, 8.93, 12.01], [2.02, 0.6, 1.78], [11.76, 3.47, 10.47], [8.35, 9.91, 1.8]], "Ge": [[5.62, 10.58, 7.15], [6.58, 12.01, 3.9], [9.58, 13.09, 2.46], [10.95, 6.47, 8.43], [10.7, 12.94, 8.09], [8.76, 5.28, 10.81], [4.17, 10.69, 1.84], [5.64, 4.46, 12.34], [2.85, 12.34, 8.84], [3.04, 3.83, 1.83], [11.99, 7.68, 1.29], [5.97, 3.77, 8.97]], "S": [[9.24, 7.15, 9.69], [4.04, 5.73, 13.27], [0.07, 2.29, 6.2], [11.49, 0.47, 2.73], [1.41, 11.91, 10.5], [8.1, 13.65, 4.04], [4.3, 10.66, 8.96], [12.25, 9.65, 0.3], [2.6, 7.17, 5.23], [2.14, 12.39, 6.72], [8.65, 4.12, 6.1], [2.07, 0.43, 13.32], [9.07, 1.86, 0.44], [7.51, 10.31, 8.31], [2.61, 4.26, 13.49], [0.44, 2.3, 1.53], [5.74, 1.95, 7.66], [10.65, 10.68, 7.82], [1.58, 6.94, 3.46], [8.06, 3.7, 4.17], [3.85, 1.8, 2.26], [4.5, 3.63, 10.6], [12.66, 12.99, 1.68], [6.03, 2.45, 13.22], [1.55, 1.42, 5.03], [2.0, 3.85, 8.4], [5.57, 12.39, 5.86], [8.51, 6.16, 6.35], [5.49, 8.57, 6.22], [10.16, 10.96, 2.65], [5.22, 8.86, 1.0], [8.88, 13.63, 0.39], [2.51, 11.13, 0.39], [8.96, 7.8, 2.49], [8.81, 13.74, 8.96], [8.93, 10.45, 6.76], [3.27, 10.22, 3.83], [5.44, 12.53, 2.04], [9.14, 13.42, 10.99], [0.71, 8.23, 11.82], [3.01, 6.99, 9.86], [5.6, 0.51, 9.12], [0.4, 7.38, 7.7], [7.16, 9.87, 3.76], [4.84, 4.57, 4.46], [0.05, 12.04, 3.12], [1.02, 2.98, 9.97], [4.95, 7.0, 9.28], [1.95, 8.32, 8.55], [10.58, 4.72, 11.97], [13.59, 6.31, 0.49], [1.03, 3.78, 2.82], [6.15, 2.99, 4.36], [12.64, 7.79, 9.06], [10.43, 6.91, 6.28], [6.68, 11.51, 11.68], [3.4, 12.69, 13.17], [3.65, 0.42, 9.74], [4.81, 9.05, 12.77], [13.76, 4.4, 11.01], [12.48, 13.49, 9.33], [11.3, 4.29, 8.4], [0.39, 8.63, 3.31], [0.74, 4.12, 6.78], [7.27, 2.63, 1.03], [12.21, 11.12, 11.43], [8.79, 11.5, 11.5], [2.89, 0.46, 6.17], [8.1, 3.51, 9.65], [6.46, 9.43, 11.7], [12.85, 13.01, 5.99], [7.25, 6.0, 12.27], [4.62, 5.27, 2.51], [1.11, 7.8, 13.75], [10.97, 0.04, 6.07], [12.76, 11.41, 4.69], [5.41, 5.61, 7.8], [9.9, 6.88, 0.92], [12.24, 8.03, 3.5]]}}, "density": {"method": "The volume that VASP's r²SCAN+rVV10 gave after the learned potential's quench.", "known_error": "It was about 4% under the measured density in 32 chalcogenide glasses and films.", "g_per_cm3": 2.42}, "thermal_conductivity": {"method": "Calculated by the harmonic theory of Allen and Feldman, in r²SCAN+rVV10 without spin, by our plane-wave PAW DFT code. That relaxed the cell's atoms again at its volume, to 0.003 eV/Å, and found its force constants by perturbation theory, at 300 eV and Γ. They were interpolated to 4×4×4 wavevectors, with the long-ranged forces of the Born charges. A mode's diffusivity sums its couplings to the others by the heat flux, and we gave that sum's delta function a Gaussian's standard deviation of 0.64 meV, which is four spacings of the lower half of the modes. The modes have Bose–Einstein statistics, and the structure is frozen at every temperature. Anharmonicity, the long free paths of sound waves, any electrons' heat and a film's interfaces are left out.", "known_error": "It usually reads low, and it failed its check on changes. For about 35 chalcogenide glasses and films at room temperature, it gave a median of about 0.75 of the measured value, and 0.6 to 1.15 for eight in ten. Most bulk selenides read about 0.7, as did Ge₂Sb₂Te₅, the best-measured film, while one laboratory's films and two Te-rich glasses mostly read high. It followed the changes among bulk Ge–Ga–Se glasses, but among like tellurides it did worse than assuming none. Other temperatures are unchecked, and many such glasses soften or crystallise below 600 K.", "at_300_k_w_per_m_k": 0.176, "along_x_y_and_z_at_300_k_w_per_m_k": [0.229, 0.125, 0.174], "by_temperature_w_per_m_k": {"100 K": 0.148, "150 K": 0.162, "200 K": 0.169, "250 K": 0.173, "300 K": 0.176, "400 K": 0.178, "500 K": 0.18, "600 K": 0.18}}, "dielectric_response": {"method": "Perturbation theory in r²SCAN+rVV10 by our DFT code, on one shifted k-point, with the ions' part from the harmonic modes at Γ. One soft mode can dominate that part in a cell.", "known_error": "These weren't checked against measurements, and defect levels in a quenched cell's gap can inflate them. In 99 chalcogenide cells the electronic constant was a median 6% above that of a method in VASP, and the static one 9%.", "electronic_dielectric_constant": 4.74, "static_dielectric_constant": 5.78, "mean_born_charges_e": {"As": 1.64, "Ge": 2.58, "S": -0.52}}, "run_times": ["r²SCAN+rVV10 relaxation, perturbation theory with a field and Allen–Feldman sums in our DFT code (97 atoms): 360 s on 16 vCPUs (AMD EPYC)."]}